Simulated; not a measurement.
{"formula": "Ba2CuF6", "space_group": "Cmce", "property": "thermal expansion", "method": {"name": "the quasi-harmonic approximation to first order (Grüneisen's relation), by finite displacements in r²SCAN", "program": "The DFT code for the forces and stresses, with our own scripts for the phonons and their sums", "known_error": "In our test of r²SCAN on 31 insulators without moments, mostly simple and all bonded in three dimensions, the mean coefficient near 300 K was typically 9% from the measured one, and nine in ten were within 20%, while the seven whose axes were compared, all uniaxial, were typically 1 × 10⁻⁶/K off along an axis and 4 at worst, which a crystal that expands more may exceed."}, "notes": ["The phonons are frozen waves at 4 special wavevectors, in supercells of up to 36 atoms, with the crystal pulled and pushed by up to 0.8%.", "The modes and the stiffness are kept as at 0 K, so above 300 K a real crystal's coefficient usually rises further than these do.", "The listed modes are at the volume of 0 K, and their Grüneisen parameters are for pressure from all sides. A single mode's is less sure than a group's, above all at a low frequency.", "Left out are defects, melting and other changes of phase, and any anharmonicity beyond the modes' shift with strain.", "The spins are held in their order of 0 K at every temperature, so the change of volume as that order is lost, as in Invar, is left out too, as is their heat capacity.", "Heat's excitation of an ion's low-lying d or f levels isn't calculated, so where such levels are unequally filled the axes can be far off.", "A mean coefficient is over the directions, and at one temperature unless a range is named. The bulk moduli are Reuss's bound. Those at 0 and 300 K are the static lattice's at those temperatures' volumes, so they have only the softening that comes from swelling. The modes are grouped by frequency, and their Grüneisen parameters are weighted by heat capacity. Those, the thermal pressures and any compliances are at the volume of 0 K with zero-point motion, and the mean coefficient is the thermal pressure over three times the modulus there.", "Wavevectors q are in the reciprocal axes of the conventional cell.", "The remaining notes are on the crystal's structure and ground state.", "r²SCAN can choose the wrong magnetic order, or give one to a crystal that really has none."], "caution": "Some of these results are doubtful; see the notes after them.", "structure": {"cell": {"a": 15.785, "b": 5.831, "c": 5.925}, "sites": [["Ba", "8d", 0.35, 0, 0], ["Cu", "4a", 0, 0, 0], ["F", "8d", 0.1188, 0, 0], ["F", "8e", 0.25, 0.248, 0.25], ["F", "8f", 0, 0.2843, 0.1687]], "relaxed_in": "r²SCAN", "starting_structure": "a measured one from the Crystallography Open Database"}, "values": {"mean_linear_expansion_at_300_K_1e-6_per_K": 26, "expansion_by_axis_at_300_K_1e-6_per_K": {"a": -0.9, "b": 37, "c": 41}, "thermal_pressure_by_axis_at_300_K_MPa_per_K": {"a": 3.6, "b": 5.1, "c": 4.7}, "compliances_at_0_K_per_TPa": {"S11": 19.3, "S22": 18.7, "S33": 21.3, "S12": -7.12, "S13": -7.07, "S23": -6.79}, "mean_linear_expansion_by_temperature_1e-6_per_K": {"100 K": 19.2, "200 K": 24, "300 K": 26, "400 K": 26, "500 K": null, "700 K": null, "1000 K": null, "1300 K": null}, "mean_linear_expansion_from_300_to_1000_K_1e-6_per_K": null, "fully_quasi_harmonic_expansion_at_300_K_1e-6_per_K": null, "mean_gruneisen_parameter_at_300_K": 1.84, "mean_frequency_by_third_of_the_modes_cm-1": {"lowest": 85, "middle": 190, "highest": 349}, "gruneisen_parameter_by_third_of_the_modes": {"lowest": 2.9, "middle": 1.6, "highest": 0.8}, "part_of_mean_expansion_by_third_of_the_modes_1e-6_per_K": {"lowest": 14.6, "middle": 7.9, "highest": 3.4}, "thermal_pressure_at_300_K_MPa_per_K": 4.5, "zero_point_swelling_percent_of_volume": 0.85, "volume_at_300_K_Å3_per_atom": 15.54, "density_at_300_K_g_per_cm3": 5.37, "static_bulk_modulus_GPa": 60, "bulk_modulus_at_0_K_GPa": 58, "bulk_modulus_at_300_K_GPa": 52, "heat_capacity_at_constant_pressure_at_300_K_J_per_K_mol_atoms": 23.5, "specific_heat_at_300_K_J_per_g_K": 0.467, "calculated_wavevectors": [{"at": "q = (1, 0, 0)", "percent_of_zone": 25.0, "modes_as_cm-1_and_gruneisen_parameter": [[25, 8.0], [40, 3.5], [57, 8.2], [57, 3.0], [62, 1.6], [69, 8.9], [72, -0.1], [76, 3.4], [76, 1.0], [77, 3.3], [86, 1.4], [89, 3.1], [93, 1.5], [102, 1.8], [110, 2.2], [113, 3.9], [119, 0.8], [126, 2.8], [127, 4.3], [128, 1.7], [132, 3.0], [144, 3.1], [151, 1.7], [153, 3.2], [168, 0.9], [195, 1.03], [198, 1.57], [200, 1.5], [206, 1.01], [213, 1.58], [217, 0.58], [219, 1.42], [221, 0.76], [230, 1.64], [232, 1.19], [238, 0.9], [249, 1.22], [251, 0.6], [255, 0.55], [260, 0.79], [276, 1.42], [283, 0.52], [283, 1.16], [296, 0.01], [300, 1.01], [311, 1.11], [358, 0.8], [369, 1.11], [422, 0.73], [424, 0.71], [460, 0.3], [471, 0.37], [513, 0.42], [551, 0.37]]}, {"at": "q = (1, 0, 1/2)", "percent_of_zone": 25.0, "modes_as_cm-1_and_gruneisen_parameter": [[49, 3.7], [49, 3.7], [54, 2.8], [54, 2.8], [68, 2.6], [68, 2.6], [91, 2.0], [91, 2.0], [93, 4.3], [93, 4.3], [100, 1.6], [100, 1.6], [107, 2.3], [107, 2.3], [108, 3.5], [108, 3.5], [113, 3.3], [113, 3.3], [127, 2.4], [127, 2.4], [142, 2.5], [142, 2.5], [156, 1.9], [156, 1.9], [173, 1.16], [173, 1.16], [204, 1.46], [204, 1.46], [204, 1.05], [204, 1.05], [226, 1.52], [226, 1.52], [240, 1.1], [240, 1.1], [246, 0.8], [246, 0.8], [250, 0.85], [250, 0.85], [256, 0.8], [256, 0.8], [266, 1.05], [266, 1.05], [298, 0.91], [298, 0.91], [316, 1.09], [316, 1.09], [337, 0.75], [337, 0.75], [416, 0.51], [416, 0.51], [473, 0.44], [473, 0.44], [522, 0.4], [522, 0.4]]}, {"at": "q = (1/2, 1/2, 0)", "percent_of_zone": 25.0, "modes_as_cm-1_and_gruneisen_parameter": [[54, 0.9], [54, 0.9], [61, 2.2], [61, 2.2], [64, 2.7], [64, 2.7], [83, 2.2], [83, 2.2], [90, 4.5], [90, 4.5], [100, 3.0], [100, 3.0], [104, 3.7], [104, 3.7], [110, 1.5], [110, 1.5], [111, 2.6], [111, 2.6], [128, 2.7], [128, 2.7], [135, 2.2], [135, 2.2], [143, 2.4], [143, 2.4], [169, 1.9], [169, 1.9], [207, 1.09], [207, 1.09], [216, 0.9], [216, 0.9], [226, 1.36], [226, 1.36], [240, 0.47], [240, 0.47], [242, 1.3], [242, 1.3], [247, 1.26], [247, 1.26], [255, 0.8], [255, 0.8], [263, 1.27], [263, 1.27], [300, 0.87], [300, 0.87], [321, 1.13], [321, 1.13], [336, 0.72], [336, 0.72], [424, 0.4], [424, 0.4], [477, 0.4], [477, 0.4], [518, 0.42], [518, 0.42]]}, {"at": "q = (1/2, 1/2, 1/2)", "percent_of_zone": 25.0, "modes_as_cm-1_and_gruneisen_parameter": [[58, 2.4], [58, 2.4], [62, 2.5], [62, 2.5], [67, 3.3], [67, 3.3], [69, 1.6], [69, 1.6], [88, 4.2], [88, 4.2], [88, 2.9], [88, 2.9], [106, 2.1], [106, 2.1], [122, 3.3], [122, 3.3], [125, 1.7], [125, 1.7], [139, 2.1], [139, 2.1], [141, 3.4], [141, 3.4], [151, 1.3], [151, 1.3], [160, 2.5], [160, 2.5], [213, 0.6], [213, 0.6], [226, 1.3], [226, 1.3], [228, 1.15], [228, 1.15], [241, 0.52], [241, 0.52], [246, 1.29], [246, 1.29], [251, 1.26], [251, 1.26], [254, 1.2], [254, 1.2], [258, 1.11], [258, 1.11], [307, 0.97], [307, 0.97], [311, 1.18], [311, 1.18], [336, 0.64], [336, 0.64], [430, 0.55], [430, 0.55], [463, 0.27], [463, 0.27], [515, 0.41], [515, 0.41]]}]}, "measured": ["Measured: volume 15.09 Å³/atom (diffraction)."], "ground_state": {"method": "r²SCAN", "program": "dft", "energy_above_hull_meV_per_atom": 0, "magnetic_order": "ferromagnetic", "kind_of_order_is_decided_in_this_method": false}, "notes_on_the_results": {"notes": ["As a check, a set that samples the zone more coarsely (3 special wavevectors, in supercells of up to 36 atoms) gives a mean coefficient of 25.2 × 10⁻⁶/K and a mean Grüneisen parameter of 1.78, both at 300 K. Along an axis the two sets' coefficients differ by up to 6.3 × 10⁻⁶/K. Both sets were chosen from the lattice alone, since none of the learned potentials could guide the choice.", "By 500 K its length along an axis has changed by over 1.7%, beyond which this first-order theory isn't trusted. At face value, and if the crystal stays solid, its mean coefficients in 10⁻⁶/K are 26.8 at 500 K, 27.0 at 700 K, 27.2 at 1000 K, 27.2 at 1300 K and an average of 26.9 from 300 to 1000 K, none of which is counted as a result.", "The full quasi-harmonic approximation, which lets the crystal soften as it swells, gives 36.3 × 10⁻⁶/K, which differs by over 15%, and so isn't counted as a result. In our test on alkali halides it was 30 to 60% above measurement in PBEsol, and 10 to 25% in r²SCAN, while the first-order value was within 10% in both. Here the full approximation takes each frequency as a straight line in the strain. In our test on seven cubic crystals, a fifth to a third of its rise over the first-order value came from that simplification.", "In the coarser set of wavevectors, the Grüneisen parameters of the groups of modes differ by up to 0.11, and their mean frequencies by up to 2%.", "Modes with a negative Grüneisen parameter cancel under 1% of what the rest adds to the mean coefficient. In the coarser set that share is 0%.", "In DFT the crystal has no imaginary mode at the wavevectors that were calculated for these numbers, at the volume that it has at rest. But in the learned potential PET-OMat, which relaxes the structure in place of DFT, the crystal has an imaginary mode of 56i cm⁻¹ at rest or under a slight strain. None of the distortions that DFT tried, which a separate search in learned potentials chose and which were frozen in with nothing relaxed, lowers its energy by as much as 0.3 meV per atom. If it has a very soft mode after all, so few wavevectors miss what that adds.", "A separate calculation of its harmonic spectrum, by frozen waves, found no imaginary mode at its own wavevectors.", "The remaining notes are on the crystal's structure and ground state.", "The crystal's relaxation moved far from the starting structure.", "The magnetic order is undecided, since the lowest states are too close to rank with confidence.", "Without a U, the gap in r²SCAN of a compound with moments on an open d shell can be several times too narrow."]}, "run_times": {"this_property": ["The learned potential PET-OMat, relaxation, and quasi-harmonic phonons in supercells (18-atom unit cell): 3.4 min on 4 vCPUs (AMD EPYC).", "The learned potential PET-OMat, search for soft phonons and shears in small supercells, with nothing relaxed (18-atom unit cell, 6 irreducible q-points): 30 s on 4 vCPUs (AMD EPYC).", "The learned potential PET-MAD, search for soft phonons and shears in small supercells, with nothing relaxed (18-atom unit cell, 6 irreducible q-points): 46 s on 4 vCPUs (AMD EPYC).", "r²SCAN single point, 360 runs (spin-polarised): from 9 s (18 atoms, 120 k-points) to 3.7 min (36 atoms, 48 k-points) on 16 vCPUs, summing to 8.4 h.", "r²SCAN single point, 2 runs (36 atoms, 18 k-points, spin-polarised): 58 to 73 s each on 4 vCPUs (Intel Xeon).", "Together these used 134 vCPU-hours."]}}